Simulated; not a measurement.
{"material": "amorphous Hf₇₃Nb₁₇La₁₀ oxide", "nominal_atomic_percent": {"Hf": 24.05, "La": 3.29, "Nb": 5.6, "O": 67.05}, "how_its_cells_were_made": "The learned potential PET-MAD-S 1.6 cooled 6 melts of about 100 atoms (starting temperature 4200 to 4500 K) at 93 to 290 K/ps, with its pressure corrected to DFT's, to 45% of their starting temperature, and then to 300 K in a few ps. VASP, in r²SCAN+rVV10 without spin, then relaxed each glass's atoms and volume at 0 K. Springs kept the hot anions from pairing. So fast a quench leaves more disorder than a real glass has, and the composition may really crystallise or unmix.", "cell": "Number 4 of 6. One cell's values scatter about the glass's.", "atoms_in_the_cell": {"Hf": 24, "La": 4, "Nb": 6, "O": 69}, "structure": {"method": "A learned potential's quench, last relaxed in r²SCAN+rVV10 by our DFT code.", "cubic_cell_side_angstrom": 10.954, "positions_angstrom": {"Hf": [[10.1, 7.47, 1.46], [9.9, 0.54, 1.33], [2.18, 3.33, 10.52], [7.02, 10.91, 2.83], [6.94, 5.08, 2.42], [10.39, 1.04, 6.99], [8.71, 2.51, 9.22], [10.62, 9.9, 9.53], [4.06, 6.37, 1.47], [5.67, 9.7, 8.22], [9.78, 8.92, 4.36], [2.88, 6.83, 4.47], [4.46, 6.68, 7.12], [10.45, 5.58, 4.72], [9.71, 4.14, 1.01], [1.67, 4.22, 2.52], [1.76, 9.23, 2.45], [8.46, 2.4, 4.41], [8.58, 7.78, 7.23], [6.54, 0.53, 10.62], [7.34, 4.92, 6.27], [3.33, 9.29, 10.26], [1.41, 6.62, 10.35], [6.3, 1.37, 6.51]], "La": [[4.07, 3.53, 5.03], [1.18, 8.65, 6.86], [6.34, 7.9, 4.35], [7.16, 7.83, 10.87]], "Nb": [[1.05, 1.2, 4.34], [10.61, 4.95, 8.22], [4.95, 2.84, 1.21], [2.77, 1.03, 7.76], [5.82, 4.29, 9.44], [4.07, 10.36, 4.93]], "O": [[6.41, 3.26, 5.61], [4.55, 5.79, 5.28], [8.95, 4.26, 5.26], [3.51, 7.3, 10.71], [7.94, 10.7, 0.78], [10.22, 7.39, 5.81], [1.41, 4.73, 9.3], [10.63, 4.53, 2.87], [8.15, 8.84, 5.61], [5.54, 3.43, 2.88], [5.57, 9.69, 10.45], [2.95, 10.38, 6.53], [10.27, 2.87, 7.97], [9.77, 7.07, 3.41], [4.23, 8.37, 5.36], [4.33, 8.24, 8.38], [8.25, 3.57, 2.52], [2.93, 10.01, 1.03], [1.51, 8.68, 9.55], [0.65, 3.28, 0.9], [4.54, 1.2, 5.01], [7.12, 3.58, 8.16], [0.34, 10.84, 0.15], [4.68, 4.89, 8.03], [1.51, 1.65, 6.35], [1.97, 1.91, 9.21], [3.49, 5.2, 3.04], [2.43, 10.71, 3.88], [10.59, 9.44, 2.45], [0.42, 1.06, 2.65], [4.31, 2.03, 7.33], [6.97, 1.01, 4.53], [8.41, 5.97, 1.26], [9.45, 8.51, 10.81], [5.34, 9.96, 3.49], [5.72, 10.34, 6.35], [8.81, 1.0, 2.98], [1.13, 7.77, 1.16], [5.63, 1.01, 1.42], [6.54, 0.64, 8.58], [6.57, 6.81, 6.68], [9.26, 2.16, 0.27], [10.81, 10.49, 5.36], [9.41, 0.58, 8.96], [0.82, 10.83, 8.06], [0.28, 4.91, 6.54], [1.37, 8.28, 4.32], [0.06, 6.72, 8.76], [2.45, 5.2, 0.71], [4.22, 3.3, 10.24], [2.06, 2.77, 3.91], [9.93, 9.04, 7.85], [3.81, 10.79, 8.96], [6.64, 2.63, 10.53], [8.37, 1.53, 6.57], [5.95, 6.96, 2.01], [5.51, 4.75, 0.78], [7.3, 8.64, 8.61], [10.37, 2.02, 4.99], [10.81, 5.86, 0.46], [8.83, 5.72, 7.5], [9.38, 4.3, 9.85], [2.54, 6.77, 6.59], [8.0, 9.21, 3.1], [3.34, 7.81, 2.7], [6.55, 5.93, 9.68], [3.14, 2.74, 1.5], [1.44, 5.44, 4.27], [7.12, 5.67, 4.28]]}}, "density": {"method": "The volume that VASP's r²SCAN+rVV10 gave after the learned potential's quench.", "known_error": "It was 4% from the measured density (root mean square) in 45 oxide glasses and dense films.", "g_per_cm3": 8.21}, "thermal_conductivity": {"method": "Calculated by the harmonic theory of Allen and Feldman, in r²SCAN+rVV10 without spin, by our plane-wave PAW DFT code. That relaxed the cell's atoms again at its volume, to 0.003 eV/Å, and found its force constants by perturbation theory, at 500 eV and Γ. They were interpolated to 4×4×4 wavevectors, with the long-ranged forces of the Born charges. A mode's diffusivity sums its couplings to the others by the heat flux, and we gave that sum's delta function a Gaussian's standard deviation of 1.1 meV, which is four spacings of the lower half of the modes. The modes have Bose–Einstein statistics, and the structure is frozen at every temperature. Anharmonicity, the long free paths of sound waves, any electrons' heat and a film's interfaces are left out.", "known_error": "It usually reads low, and it failed its check on films. For about 55 bulk oxide glasses at room temperature, it gave a median 0.8 of the measured value, and 0.65 to 1.1 for eight in ten. About a quarter of those were measured as diffusivities, which we multiplied by our own heat capacities. For 19 oxide and nitride films the median was 0.8 too, but that range was 0.5 to 1.6, and it predicted the changes between one laboratory's films no better than assuming none. In–Zn and In–Ga–Zn oxides read 0.45 to 0.75, and no oxide of Hf or Zr could be checked. Other temperatures are nearly unchecked, and the cold values can be much lower still, as Si₃N₄'s was at 100 K.", "cautions": ["Some of these results are doubtful; see the notes after them."], "at_300_k_w_per_m_k": 0.797, "along_x_y_and_z_at_300_k_w_per_m_k": [0.82, 0.742, 0.828], "by_temperature_w_per_m_k": {"100 K": 0.399, "150 K": 0.548, "200 K": 0.66, "250 K": 0.74, "300 K": 0.797, "400 K": 0.868, "500 K": 0.907, "600 K": 0.93}, "notes_on_the_results": {"cautions": ["In this cell, some interpolated modes away from Γ are imaginary, and are left out."]}}, "dielectric_response": {"method": "Perturbation theory in r²SCAN+rVV10 by our DFT code, on a shifted 2×2×2 mesh, with the ions' part from the harmonic modes at Γ. One soft mode can dominate that part in a cell.", "known_error": "These weren't themselves checked against measurements. In 356 oxide cells both constants were a median 2% above those of a method in VASP, whose static constant erred by about 25% against measured oxides. That one was 1.6 to 1.8 times too high for five of nine films with much La or Zr, and only 0.4 to 0.6 of the four highest measured constants, those of Nb₂O₅, SrTa₂O₆, LaLuO₃ and a bismuth borate.", "electronic_dielectric_constant": 4.53, "static_dielectric_constant": 24.9, "mean_born_charges_e": {"Hf": 5.05, "La": 4.41, "Nb": 6.01, "O": -2.53}}, "notes_on_the_results": {"remarks": ["1 of the 6 melts showed Bragg peaks at first, and ended amorphous only when cooled again, faster."]}, "run_times": ["r²SCAN+rVV10 relaxation, perturbation theory with a field and Allen–Feldman sums in our DFT code (103 atoms): 836 s on 16 vCPUs (AMD EPYC)."]}